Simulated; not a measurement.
{"reaction": "Ge(hmds)2 + HF → GeF(hmds) + SiMe3(NHSiMe3)", "what": "Exchange of hmds in bis(bis(trimethylsilyl)amido)germanium with HF, in the gas", "ligands": {"hmds": "bis(trimethylsilyl)amido"}, "about": "Each species is calculated as one uncharged molecule in vacuum, in its lowest form found, whatever its form in a real solid, liquid or vapour. Molecules are chosen to fill series, and some have never been made.", "series": ["Exchange of hmds in Ge(hmds)2 with a co-reactant, in the gas"], "method": {"program": "The DFT code, in Gaussian basis sets, with all electrons and scalar relativity (X2C).", "structures": "Shapes, conformers and spins were searched with the learned potential OrbMol-v2. The lowest few of each spin were then relaxed in PBE0-D3(BJ), which also gave the harmonic vibrations. That used x2c-TZVPPall on C and H, and the energies' basis on other atoms.", "energies": "Single points on those structures, each with a search for lower electronic states, in x2c-TZVPPall (quadruple zeta from K on) with added diffuse functions, and with no counterpoise correction. Open shells are unrestricted, and so is a singlet where that lowers it. Each species has the spin that is lowest in ωB97M-V, which is the main method. ωB97M(2) is a double hybrid.", "thermal_terms": "An ideal gas at 1 bar, of rigid rotors with PBE0-D3(BJ)'s unscaled harmonic vibrations. The entropy of modes under about 100 cm⁻¹ is damped by Grimme's formula. Only one conformer counts, so entropies and free energies of floppy molecules are rough. All the methods share these terms, and the spin–orbit shift.", "charges_and_bond_orders": "Intrinsic charges and spin populations come from the DFT code's own form of intrinsic atomic orbitals, and bond orders are Wiberg–Mayer indices in similar orbitals.", "spin_orbit_coupling": "Only degenerate radicals' first-order lowering is counted, from their PBE0 orbitals, or for a free atom from the DFT code's built-in PBE atom."}, "check_against_measurements": "This reaction counts as unchecked, as the check had too few cases like it. On 30 measured exchange enthalpies (nearly all the mean, per ligand, of replacing all of a centre's halides, methyls or hydrides with HF or water), ωB97M-V is off by a mean of 5 kJ/mol (11%), and passes the marks that were set beforehand.", "check_of_the_search": "Of 139 random reactions that were searched again, with 2.5 times the effort and other random starts, 0 of 263 species and 2 of 32 saddles came out over 4 kJ/mol lower. The largest fall in a barrier was 41 kJ/mol (13%). The reaction enthalpies moved by a mean of 0.1 kJ/mol (0.04%). That leaves out 1 whose repeat hadn't ended.", "products_less_reactants": {"enthalpy_at_298_K_kJ_per_mol": {"ωB97M-V": -86.9, "PBE0-D3(BJ)": -77.9, "r²SCAN-D4": -93.8, "ωB97M(2)": -86.5}, "agreement": "The 4 values agree on its sign. They span 16 kJ/mol, or 18% of ωB97M-V's.", "its_parts_kJ_per_mol": {"ωB97M-V electronic energy": -87.3, "spin–orbit shift": 0.0, "PBE0-D3(BJ) zero-point energy": 3.1, "heating to 298 K": -2.8}, "PBE0-D3(BJ)_entropy_at_298_K_J_per_mol_K": 88, "ωB97M-V_Gibbs_energy_at_1_bar_kJ_per_mol": {"298 K": -113, "500 K": -132, "700 K": -149}, "D3(BJ)_dispersion's_part_of_PBE0's_value_kJ_per_mol": 43.2}, "barrier": {"path": "One step, in the reactant's spin, in which one molecule of the co-reactant binds to the centre, and passes a hydrogen to the leaving ligand's donor atom. No other mechanism was searched, and one may be faster. Any complex of the two reactants isn't calculated here. Where a Lewis acid meets a base such as NH3 or H2O, the barrier from their complex can be higher by 100 kJ/mol or more.", "search": "It's the lowest found in 48 tries with the learned potential OrbMol-v2, refined in PBE0-D3(BJ). Only the potential's own saddle, which lies close by, was followed downhill to both sides.", "check_against_measurements": "This kind of step is unchecked, as the check had no such case. A check on 9 measured activation energies (of β-hydride elimination from alkyls of B, Al and Ga, and of the decay of SiH4, Si2H6 and GeH4) missed its marks, as only 5 gave a saddle in PBE0. With ωB97M-V added for such saddles, 9 of the same cases give one, and ωB97M-V is off by a mean of 10 kJ/mol (6.3%), and most on Si2H6, whose saddle lies under its products. Its changes between like molecules are 83% off, and too few are clear for a verdict.", "notes": ["The saddle lies below the separate reactants, which first bind to each other."], "from_the_separate_reactants_to_the_saddle_without_tunnelling": {"enthalpy_at_298_K_kJ_per_mol": {"ωB97M-V": -13.2, "PBE0-D3(BJ)": -15.7, "r²SCAN-D4": -23.4, "ωB97M(2)": -6.4}, "agreement": "The 4 values agree on its sign. They span 17 kJ/mol, or 129% of ωB97M-V's.", "its_parts_kJ_per_mol": {"ωB97M-V electronic energy": -8.7, "spin–orbit shift": 0.0, "PBE0-D3(BJ) zero-point energy": 1.1, "heating to 298 K": -5.6}, "PBE0-D3(BJ)_entropy_at_298_K_J_per_mol_K": -147, "ωB97M-V_Gibbs_energy_at_1_bar_kJ_per_mol": {"298 K": 31, "500 K": 61, "700 K": 92}, "D3(BJ)_dispersion's_part_of_PBE0's_value_kJ_per_mol": -9.0}, "saddle_in_PBE0-D3(BJ)": {"imaginary_wavenumber_cm⁻¹": 384, "breaking": [{"bond": "F–H", "length_Å": 1.083, "order": 0.43}, {"bond": "Ge–N", "length_Å": 2.051, "order": 0.68}], "forming": [{"bond": "N–H", "length_Å": 1.37, "order": 0.36}, {"bond": "Ge–F", "length_Å": 2.343, "order": 0.21}], "moving_hydrogen's_intrinsic_charge_e": 0.39, "centre's_intrinsic_charge_e": 0.74, "atoms_Å": "Ge 0.000 0.000 0.000; C -2.237 -1.051 2.925; Si -2.479 -1.989 1.330; C -4.138 -1.561 0.575; C -2.525 -3.806 1.802; N -1.115 -1.706 0.231; Si -0.868 -2.828 -1.123; C -2.487 -3.373 -1.890; C 0.105 -4.314 -0.538; C 0.106 -2.016 -2.503; H -2.239 0.027 2.779; H -1.288 -1.328 3.386; H -3.041 -1.316 3.617; H -4.907 -1.665 1.345; H -4.397 -2.235 -0.242; H -4.190 -0.541 0.198; H -3.332 -3.959 2.523; H -2.705 -4.476 0.961; H -1.591 -4.107 2.283; H -3.127 -3.938 -1.212; H -2.260 -4.020 -2.743; H -3.056 -2.521 -2.266; H 1.045 -3.995 -0.082; H 0.344 -4.966 -1.382; H -0.441 -4.903 0.199; H 1.124 -1.753 -2.214; H 0.169 -2.733 -3.328; H -0.380 -1.116 -2.887; C 0.918 1.078 3.349; Si -0.033 2.218 2.218; C -1.232 3.198 3.275; C 1.203 3.390 1.432; N -0.906 1.320 0.989; Si -2.241 2.053 0.135; C -3.817 2.077 1.146; C -1.881 3.819 -0.386; C -2.511 1.104 -1.471; H 1.444 1.685 4.091; H 0.259 0.390 3.879; H 1.657 0.478 2.818; H -1.776 3.963 2.719; H -0.670 3.705 4.065; H -1.961 2.542 3.755; H 0.719 4.135 0.798; H 1.914 2.838 0.812; H 1.775 3.919 2.199; H -4.026 1.122 1.626; H -3.758 2.835 1.929; H -4.669 2.327 0.507; H -1.715 4.486 0.462; H -1.000 3.867 -1.030; H -2.731 4.211 -0.950; H -1.668 1.237 -2.157; H -3.393 1.508 -1.975; H -2.676 0.034 -1.335; F 0.832 -1.490 1.605; H -0.051 -1.841 1.085"}}, "rates": {"method": "Transition-state theory for this one path, with no tunnelling or recrossing, for a free precursor molecule in 100 Pa of the co-reactant. It's capped where the step or its reverse would outrun the collisions of hard spheres 5 Å across. Where the two bind by over about 90 kJ/mol, most of the precursor can be held as their complex, and reacts more slowly than this. It's the forward rate alone, in the high-pressure limit, so a small molecule at a reactor's pressure can be far slower, and a surface far faster. The rates aren't checked against measurements, and an error of 10 kJ/mol changes one 8-fold at 300 °C. The methods share their entropies, whose error can be tenfold too, and isn't in the spread.", "200 °C": {"log10_of_the_rate_per_s": {"ωB97M-V": 3.7, "PBE0-D3(BJ)": 4.0, "r²SCAN-D4": 4.8, "ωB97M(2)": 2.9}, "spread_across_methods_in_powers_of_ten": 1.9, "in_ωB97M-V": {"set_by": "the saddle", "ΔH_kJ_per_mol": -15, "log10_of_the_prefactor_of_exp(−ΔH/RT)_per_s": 2.1}}, "300 °C": {"log10_of_the_rate_per_s": {"ωB97M-V": 3.5, "PBE0-D3(BJ)": 3.7, "r²SCAN-D4": 4.4, "ωB97M(2)": 2.8}, "spread_across_methods_in_powers_of_ten": 1.6, "in_ωB97M-V": {"set_by": "the saddle", "ΔH_kJ_per_mol": -15, "log10_of_the_prefactor_of_exp(−ΔH/RT)_per_s": 2.1}}, "400 °C": {"log10_of_the_rate_per_s": {"ωB97M-V": 3.3, "PBE0-D3(BJ)": 3.5, "r²SCAN-D4": 4.1, "ωB97M(2)": 2.8}, "spread_across_methods_in_powers_of_ten": 1.3, "in_ωB97M-V": {"set_by": "the saddle", "ΔH_kJ_per_mol": -15, "log10_of_the_prefactor_of_exp(−ΔH/RT)_per_s": 2.2}}}, "species": [{"species": "Ge(hmds)2", "name": "bis(bis(trimethylsilyl)amido)germanium", "formula": "C12H36GeN2Si4", "spin": "singlet", "spins_tried": ["singlet", "triplet"], "starts_relaxed": {"by the learned potential": 54, "by DFT, until clearly higher": 3}, "in_PBE0-D3(BJ)": {"bonds_to_the_centre": [{"ligand": "hmds", "count": 2, "distances_Å": {"Ge–N": 1.878}, "bond_order": 0.97, "relaxed_force_constant_N_per_m": 245, "ligand's_intrinsic_charge_e": -0.32}], "angles_degrees": {"N–Ge–N": [106]}, "centre's_charge_e": {"intrinsic": 0.65, "Bader": 1.13}, "dipole_moment_D": 0.25, "highest_filled_level_eV": -6.14, "orbital_gap_eV": 4.64, "zero_point_energy_kJ_per_mol": 1204.0, "entropy_at_298_K_J_per_mol_K": 834, "strongest_harmonic_infrared_bands_[cm⁻¹,km/mol]": [[865, 831], [876, 274], [921, 402], [947, 569], [1271, 309]], "atoms_Å": "Ge 0.000 0.000 0.000; C -2.403 -0.735 2.445; Si -2.613 -1.674 0.838; C -4.320 -1.357 0.129; C -2.543 -3.490 1.311; N -1.334 -1.289 -0.290; Si -0.918 -2.394 -1.588; C -2.459 -3.071 -2.410; C 0.159 -3.805 -0.991; C 0.042 -1.469 -2.910; H -2.436 0.346 2.321; H -1.452 -0.993 2.918; H -3.200 -1.030 3.132; H -5.077 -1.524 0.901; H -4.533 -2.040 -0.695; H -4.443 -0.340 -0.243; H -3.335 -3.700 2.034; H -2.686 -4.165 0.465; H -1.589 -3.736 1.782; H -3.069 -3.683 -1.745; H -2.165 -3.696 -3.257; H -3.084 -2.262 -2.795; H 1.064 -3.415 -0.519; H 0.466 -4.438 -1.829; H -0.353 -4.435 -0.263; H 1.001 -1.091 -2.549; H 0.253 -2.147 -3.742; H -0.530 -0.627 -3.306; C 0.946 1.353 2.810; Si -0.006 2.508 1.676; C -1.158 3.508 2.764; C 1.236 3.640 0.850; N -0.912 1.560 0.509; Si -2.258 2.261 -0.360; C -3.822 2.337 0.671; C -1.856 4.021 -0.880; C -2.588 1.337 -1.955; H 1.465 1.944 3.570; H 0.280 0.660 3.328; H 1.702 0.770 2.280; H -1.724 4.261 2.214; H -0.567 4.028 3.523; H -1.868 2.860 3.281; H 0.756 4.388 0.220; H 1.916 3.059 0.222; H 1.838 4.163 1.598; H -4.107 1.368 1.081; H -3.705 3.029 1.506; H -4.652 2.696 0.057; H -1.671 4.690 -0.039; H -0.980 4.047 -1.531; H -2.702 4.427 -1.442; H -1.713 1.376 -2.609; H -3.411 1.827 -2.482; H -2.849 0.291 -1.803"}}, {"species": "HF", "name": "hydrogen fluoride", "formula": "HF", "smiles": "F", "spin": "singlet"}, {"species": "GeF(hmds)", "name": "(bis(trimethylsilyl)amido)fluorogermanium", "formula": "C6H18FGeNSi2", "spin": "singlet", "spins_tried": ["singlet", "triplet"], "starts_relaxed": {"by the learned potential": 38, "by DFT, until clearly higher": 3}, "in_PBE0-D3(BJ)": {"bonds_to_the_centre": [{"ligand": "F", "count": 1, "distances_Å": {"Ge–F": 1.778}, "bond_order": 0.69, "relaxed_force_constant_N_per_m": 325, "ligand's_intrinsic_charge_e": -0.56}, {"ligand": "hmds", "count": 1, "distances_Å": {"Ge–N": 1.839}, "bond_order": 1.12, "relaxed_force_constant_N_per_m": 313, "ligand's_intrinsic_charge_e": -0.25}], "angles_degrees": {"F–Ge–N": [98]}, "centre's_charge_e": {"intrinsic": 0.81, "Bader": 1.25}, "dipole_moment_D": 2.35, "highest_filled_level_eV": -7.36, "orbital_gap_eV": 5.62, "zero_point_energy_kJ_per_mol": 607.1, "entropy_at_298_K_J_per_mol_K": 576, "strongest_harmonic_infrared_bands_[cm⁻¹,km/mol]": [[604, 110], [865, 134], [899, 527], [925, 477], [1272, 152]], "atoms_Å": "Ge 0.000 0.000 0.000; F -0.948 -0.401 -1.449; C 3.188 -2.629 1.096; Si 2.834 -0.827 0.731; C 2.184 -0.055 2.313; C 4.407 0.086 0.291; N 1.616 -0.698 -0.531; Si 1.852 -1.342 -2.167; C 3.660 -1.727 -2.494; C 0.875 -2.922 -2.351; C 1.365 -0.070 -3.445; H 3.532 -3.178 0.219; H 2.285 -3.122 1.462; H 3.956 -2.720 1.868; H 1.291 -0.549 2.703; H 2.965 -0.150 3.073; H 1.961 1.009 2.207; H 4.181 1.090 -0.076; H 5.028 0.190 1.184; H 4.998 -0.427 -0.467; H 4.120 -2.394 -1.766; H 4.261 -0.818 -2.558; H 3.713 -2.222 -3.468; H -0.190 -2.735 -2.209; H 1.018 -3.353 -3.345; H 1.198 -3.663 -1.615; H 1.918 0.860 -3.288; H 0.299 0.150 -3.419; H 1.617 -0.438 -4.444"}}, {"species": "SiMe3(NHSiMe3)", "name": "hexamethyldisilazane", "formula": "C6H19NSi2", "smiles": "C[Si](C)(C)N[Si](C)(C)C", "spin": "singlet"}], "run_times": ["search over shapes, conformers and spins, with the learned potential OrbMol-v2, 4 runs (2 to 55 atoms): 10 to 585 s each on 4 vCPUs (AMD EPYC).", "PBE0-D3(BJ) relaxations and vibrations, in the DFT code (55 atoms): 848 s on 32 vCPUs (AMD EPYC).", "single points in four functionals, with PBE0's charges and bond orders, in the DFT code, 2 runs (55 to 57 atoms): 370 to 443 s each on 32 vCPUs (AMD EPYC).", "PBE0-D3(BJ) relaxations and vibrations, in the DFT code (2 atoms): 4 s on 4 vCPUs (AMD EPYC).", "single points in four functionals, with PBE0's charges and bond orders, in the DFT code (2 atoms): 9 s on 4 vCPUs (AMD EPYC).", "PBE0-D3(BJ) relaxations and vibrations, in the DFT code, 2 runs (28 to 29 atoms): 81 to 266 s each on 16 vCPUs (AMD EPYC).", "single points in four functionals, with PBE0's charges and bond orders, in the DFT code, 2 runs (28 to 29 atoms): 120 to 166 s each on 16 vCPUs (AMD EPYC).", "search for the saddle point, with the learned potential OrbMol-v2 (57 atoms): 3,420 s on 4 vCPUs (AMD EPYC).", "PBE0-D3(BJ) saddle search and vibrations, in the DFT code (57 atoms): 656 s on 32 vCPUs (AMD EPYC)."]}